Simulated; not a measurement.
{"formula": "CaPd2Ge2", "space_group": "I4/mmm", "property": "surface energy and work function", "of": {"face": "(0 0 1)", "terminations": ["Ca, with Ge at 1.26 Å beneath it as cut", "Ge, with 2 Pd at 1.29 Å beneath it as cut"]}, "method": {"name": "r²SCAN on a slab", "program": "dft", "known_error": "In our r²SCAN tests, work functions were 0.2 eV too low on average and up to 0.7 (37 faces of 16 crystals), and five elements' mean surface energies within 21% of measurement; compounds' are untested."}, "notes": ["The surface stress is rough: in our test on one face of a metal, it went from 0.8 to 1.9 N/m with the mesh and the thickness.", "The cut breaks 21.7 Ca–Ge (3.29 Å), 21.7 Ca–Pd (3.33 Å) and 5.4 Ge–Ge (2.51 Å) bonds per nm², for the two new faces together.", "The slab's two sides differ, so its energy and stress are their means, and any pair of numbers is in the order of the terminations.", "The slab is bare and stoichiometric. A learned potential (PET-OMat) chose its cut and starting positions, from which r²SCAN relaxed it, with its middle held. A reconstruction may have been missed, and no other thickness was tried."], "caution": "The crystal's structure or ground state is in some doubt; see the notes after the results.", "structure": {"cell": {"a": 4.294, "c": 10.165}, "sites": [["Ca", "2a", 0, 0, 0], ["Pd", "4d", 0, 0.5, 0.25], ["Ge", "4e", 0, 0, 0.3766]], "relaxed_in": "r²SCAN", "starting_structure": "a calculated one from the Materials Project", "slab": {"atoms": 15, "thickness_A": 15.2, "surface_cell": {"a": 4.29, "b": 4.29, "gamma": 90.0}}}, "values": {"mean_surface_energy_J_per_m2": 1.07, "work_function_eV": [2.38, 4.47], "mean_tensile_surface_stress_averaged_over_directions_N_per_m": 0.1, "outer_atoms_move_out_from_slab_middle_A": [{"Ca": -0.36}, {"Ge": -0.14}]}, "ground_state": {"method": "r²SCAN", "program": "dft", "energy_above_hull_meV_per_atom": 0, "magnetic_order": "none"}, "notes_on_the_results": {"notes": ["Another cut of this face gives 1.09 J/m².", "The remaining notes are on the crystal's structure and ground state.", "Learned potentials relaxed some other structures of this formula and put them higher, and DFT didn't calculate them, so one may still be lower."]}, "run_times": {"this_property": ["The learned potential PET-OMat, first guess at the structure, which DFT may not use (5 atoms): 8 s on 4 vCPUs (AMD EPYC).", "The learned potential PET-OMat, screening and relaxations of candidate slabs, 3 runs (at most 112 atoms): from 28 s (1 face) to 3.0 min (13 faces) on 16 vCPUs, summing to 4.4 min.", "r²SCAN relaxation in a fixed cell, 5 runs (cell with vacuum): from 16 s (15 atoms, 81 k-points, 4 steps) to 59 s (40 atoms, 36 k-points, 4 steps) on 16 vCPUs (AMD EPYC), summing to 3.7 min.", "r²SCAN single point, 6 runs: from 22 s (10 atoms, 1,053 k-points) to 75 s (30 atoms, 91 k-points, cell with vacuum) on 16 vCPUs (AMD EPYC), summing to 4.9 min.", "r²SCAN single point, 4 runs: from 16 s (5 atoms, 13×13×13 k-mesh) to 61 s (5 atoms, 2,275 k-points) on 4 vCPUs (AMD EPYC), summing to 2.9 min.", "Together these used 3.7 vCPU-hours.", "These runs were for 5 cuts of its faces together."]}}